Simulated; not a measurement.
{"formula": "Cs2Li2FeO4", "space_group": "P-1", "property": "magnetic ground state among collinear orders", "method": {"name": "r²SCAN+U (U = 2.5 eV on Fe)", "program": "dft", "known_error": "On oxides and halides with a U in our tests, it told rightly whether a magnet has a net moment or is an antiferromagnet in 158 of 184, missed measured ordered moments by 0.3 μB on average, and gave an order to 10 of 11 that really have none. Its competing phases and elements may have used any of our builds. Put on one zero, their energies agreed within 0.13 meV per atom in nine of ten, but about one magnetic run in fifty ended in another state."}, "notes": ["The moments are spins alone, and a site's is that within a sphere whose radius is about 0.4 of its atom's shortest bond.", "A label such as O1 counts that element's sites, in the structure's order.", "In our tests on oxides, the gap in r²SCAN with a U missed measured ones by 0.5 eV on average, and was about as often too wide as too narrow."], "caution": "Some of these results are doubtful; see the notes after them.", "values": {"magnetic_order": "antiferromagnetic", "kind_of_order_is_decided_in_this_method": true, "net_moment_μB_per_formula_unit": 0.0, "site_moments_μB": {"Fe": [3.03, -3.03], "O1": [0.12, -0.12], "O2": [0.1, -0.1], "O3": [0.11, -0.11], "O4": [0.09, -0.09]}, "list_of_orders": [{"order": "the ground state's order (spins opposed in all of the Fe–Fe pairs at 4.04 Å, all at 5.56 Å, all at 5.83 Å, all at 6.61 Å and none at 6.63 Å)", "energy_meV_per_magnetic_atom": -0.6}, {"order": "spins opposed in all of the Fe–Fe pairs at 4.04 Å, all at 5.56 Å, all at 5.83 Å, none at 6.61 Å and all at 6.63 Å", "energy_meV_per_magnetic_atom": -0.5}, {"order": "spins opposed in none of the Fe–Fe pairs at 4.04 Å, none at 5.56 Å, none at 5.83 Å, all at 6.61 Å and all at 6.63 Å", "energy_meV_per_magnetic_atom": -0.1}, {"order": "parallel spins", "energy_meV_per_magnetic_atom": 0}]}, "structure": {"cell": {"a": 5.678, "b": 5.829, "c": 9.38, "alpha": 75.83, "beta": 81.54, "gamma": 85.68}, "sites": [["Cs", "2i", 0.1595, 0.0124, 0.2867], ["Cs", "2i", 0.2639, 0.7095, 0.9858], ["Li", "2i", 0.1863, 0.4144, 0.4457], ["Li", "2i", 0.4064, 0.8108, 0.5805], ["Fe", "2i", 0.3234, 0.3699, 0.7038], ["O", "2i", 0.1474, 0.6036, 0.5904], ["O", "2i", 0.2508, 0.2174, 0.8894], ["O", "2i", 0.3384, 0.1451, 0.5942], ["O", "2i", 0.4422, 0.4506, 0.2813]], "relaxed_in": "r²SCAN+U (U = 2.5 eV on Fe)", "starting_structure": "a guess, made by putting other elements into another crystal's structure, and relaxing or resizing it with learned potentials"}, "ground_state": {"method": "r²SCAN+U", "program": "dft", "energy_above_hull_meV_per_atom": 1}, "notes_on_the_results": {"notes": ["By their coarse meshes of k-points, the list's energies can be several meV off.", "The lowest orders that were compared lie within 1 meV per magnetic atom of each other, so in this method the crystal would order only below about 10 K, if at all, unless other pairs of spins couple more strongly.", "Spins are opposed in all of the Fe–Fe pairs at 4.04 Å and in all at 5.56 Å. The spins form (0 1 −1) layers 1.4 to 2.9 Å apart, two up and two down.", "This is the lowest state found from 17 collinear starts. The list's distances and energies, per Fe, are from rougher runs with fewer k-points, on the structure relaxed from parallel spins. With the full k-points, and relaxed only where that promised a gain, this state lies 0.6 meV per Fe below parallel spins. Relaxing this order promised next to no gain, so its structure is the one to which the parallel start relaxed. The list leaves out further states, from 0.0 up.", "The electrons with a U may settle in several states, and this is the lowest that a search found in this cell."]}}